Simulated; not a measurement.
{"formula": "BiSnMoO6", "space_group": "P4_2nm", "property": "magnetic ordering temperature, exchange couplings and magnons", "method": {"name": "r²SCAN+U (U = 2.7 eV on Mo) fit to collinear orders' energies, with a classical Monte Carlo", "program": "The DFT code and UppASD 6.0.2", "known_error": "On oxides and fluorides with a U it was mostly too low, and came within a quarter of the measured ordering temperature for 7 of 9 in our first test but only 1 of 11 in a second, where it gave 0.1 to 2 times the measured one, and it was far too high for a ferromagnetic iodide."}, "notes": ["The couplings are from the energies of collinear orders, with the relaxed crystal held. 12 runs were made, in cells of up to 36 atoms. The k-meshes have 24 to 75 points.", "The Curie–Weiss temperature is much rougher than an ordering temperature, and can have the wrong sign where couplings compete.", "A coupling's neighbours are the number of such pairs that an atom of its first site has, on average.", "With the same couplings, quantum spins S would have mean-field and Curie–Weiss temperatures (S + 1)/S times as large as these classical ones.", "With a U the couplings and magnons may still be too strong. Classical spins order too low, which can hide that in the temperature.", "The values leave out spin–orbit coupling.", "The remaining notes are on the crystal's structure and ground state.", "The gap in r²SCAN+U may be too narrow, but a U on Mo or W can also open a gap in a crystal that is really a metal.", "r²SCAN+U can choose the wrong magnetic order, or give one to a crystal that really has none.", "A U can give moments to a compound with one d electron that really has none, as it does the metal SrVO₃, and VO₂, whose ions really pair."], "structure": {"cell": {"a": 4.886, "c": 9.949}, "sites": [["Bi", "2a", 0, 0, 0], ["Sn", "2a", 0, 0, 0.3418], ["Mo", "2a", 0, 0, 0.671], ["O", "4c", 0.1737, 0.1737, 0.5137], ["O", "4c", 0.2048, 0.2048, 0.8279], ["O", "4c", 0.2288, 0.2288, 0.1981]], "relaxed_in": "r²SCAN+U (U = 2.7 eV on Mo)", "starting_structure": "a calculated one from the Alexandria database"}, "values": {"curie_temperature_K": 21, "mean_field_temperature_K": 29, "curie_weiss_temperature_K": 29, "model_keeps_the_order": true, "magnon_bandwidth_meV": 33, "spin_wave_stiffness_meV_Å2": 71, "exchange_stiffness_pJ_per_m": 0.24, "mean_spins_with_what_they_induce_μB": {"Mo": 1.0}, "chief_couplings": [{"pair": "Mo–Mo", "distance_Å": 4.89, "neighbours": 4, "J_meV": 0.52}, {"pair": "Mo–Mo", "distance_Å": 6.06, "neighbours": 4, "J_meV": 1.56}, {"pair": "Mo–Mo", "distance_Å": 6.06, "neighbours": 4, "J_meV": -0.07}, {"pair": "Mo–Mo", "distance_Å": 6.91, "neighbours": 2, "J_meV": -0.24}]}, "ground_state": {"method": "r²SCAN+U", "program": "dft", "energy_above_hull_meV_per_atom": 120, "magnetic_order": "ferromagnetic"}, "notes_on_the_results": {"notes": ["They are fitted to E = −Σ J e·e over pairs of unit vectors, so a positive J favours parallel spins. There are 4 couplings, out to 6.9 Å, which take in those of longer bonds. The fit has no separate term for one bond within that reach, at 6.91 Å, so its coupling is either missing or taken in by others. The fit misses the energies by 0.02 meV per spin, where those energies span 8.3 meV per spin.", "All of one atom's couplings add up to: Mo +7.56 meV.", "In the model this order is stable against every small turn, so no spiral, canting or other order lies lower.", "The magnons are from linear spin-wave theory without anisotropy. Their stiffness is the geometric mean of three principal values that run from 49 to 150 meV Å².", "The remaining notes are on the crystal's structure and ground state.", "The gap depends on the magnetic order: on the k-points of the final runs in r²SCAN+U, an order with opposed spins at +5.1 meV per Mo has a gap about 0.4 eV wider than the given order's."]}, "run_times": {"this_property": ["r²SCAN+U single point, 6 runs (spin-polarised): from 27 s (18 atoms, 75 k-points) to 81 s (36 atoms, 32 k-points) on 4 vCPUs (AMD EPYC), summing to 5.6 min.", "r²SCAN+U single point, 6 runs (36 atoms, spin-polarised): from 13 s to 23 s (both of those: 24 k-points) on 16 vCPUs (AMD EPYC), summing to 1.8 min.", "UppASD, classical Heisenberg Monte Carlo temperature scan with the model's ground state and spin waves (2 spins and 14 couplings per cell, supercells of some thousands of spins): 21 s on 16 vCPUs (AMD EPYC).", "Together these used 57 vCPU-minutes."]}}